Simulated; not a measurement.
{"material": "Ni₂Si on InAs(001)", "family": "semiconductors under one contact", "design": {"semiconductor": "InAs", "face": "(001)", "contact": "Ni2Si"}, "name": "Ni₂Si on InAs(001)", "semiconductor": "InAs", "semiconductor_face": "(001)", "contact": "Ni2Si", "contact_structure": "Co₂Si type", "contact_space_group": "Pnma", "spin": "none, so any magnetic order is left out", "terminating_element": null, "segregated_element": null, "method": "Periodic cells of alternating semiconductor and contact, each with two interfaces and its own orientation of the contact, which takes the strain. The learned potential PET-MAD chose each cell's endings and arrangement. Our DFT code then relaxed all but the semiconductor's middle in r²SCAN (PAW, 480 eV). A barrier joins r²SCAN's Fermi level to the bulk's HSE06 band edges through the electrostatic potential in that middle, with spin–orbit coupling in the valence edge. It and the interface energy are means of the cell's two interfaces. The interface energy is against the bulk semiconductor and the strained contact, whose strain energy is the learned potential's, at the chemical potentials given, which are in the middle of any range that is left free, and against the pure element for any added atoms. That with no reservoir has each cell at the potentials that favour it least, of those that the two crystals allow. A relaxation has settled once its forces are under 0.12 eV/Å and the next step promises under 0.03 eV, or once they are under 0.35 eV/Å and two steps have gained under 0.03 eV.", "check_against_measurements": {"summary": "The calculated electron barriers were compared with 84 published values, for cleanly laid metals and a few silicides on 16 semiconductors, and their difference between two semiconductors under one contact was 0.42 eV off (root mean square), or 0.38 eV without two partly finished cases. Diamond, SiC, GaN and ZnO were then set aside, as their barriers had been 0.6 to 1.2 eV off in separate checks of changing the contact, and on the other eleven it was 0.30 eV off, against 0.58 eV for predicting none, with barriers that were 0.16 eV too low on average, and nearly 0.4 eV on ZnS, ZnTe and CdTe. The difference between two contacts on one III–V crystal was worse than predicting none, and so was that between two nitrides or other such compounds on Si or Ge. On Ge, counting a later comparison, six of the seven contacts that were calculated under 0.35 eV measure 0.49 to 0.60. The ordered alloys, InAs, GaSb, AlSb, AlP, BP, BAs, BeTe, CdSe, the polar faces of CdS, compound contacts on any of these but Si and Ge, hole barriers, interface energies and the effect of changing the face are unchecked.", "properties": {"electron barrier": {"bar": "missed, with an error in a change of 0.42 eV, against a bar of 0.40 and 1.50 for predicting no change, once two partly finished cases are counted", "least_change_taken_as_resolved": "0.45 eV"}}, "failed": {"a barrier's change between two contacts on one III–V crystal": "an error in a change of 0.22 eV, against a bar of 0.40 and 0.17 for predicting no change", "a barrier's change between two nitrides or other such compounds on Si or Ge": "an error in a change of 0.36 eV, against a bar of 0.40 and 0.26 for predicting no change"}}, "notes": ["arsenic's chemical potential is against its layers as r²SCAN relaxed them, which lie much further apart than in grey arsenic", "every interface is clean and at 0 K; the search lets the outer 3 to 4 Å of each crystal mix, which for a reactive metal can take up most or all of the contact, as that may be only 11 Å thick", "the search is short and can miss the lowest arrangement, and the barriers have no image lowering or band bending", "the k-mesh is shifted to leave out the zone's centre, so states at a band's very edge aren't sampled; a negative barrier means that the Fermi level lies in the band, and its size is rough", "VASP supplied the band edges' small steps from the k-mesh to the true extrema, and the spin–orbit shift"], "caution": "Some of these results are doubtful; see the notes after them.", "electron_barrier_eV": -0.31, "hole_barrier_eV": 0.56, "hse06_band_gap_eV": 0.25, "interface_energy_J_per_m2": 1.36, "interface_energy_with_no_reservoir_J_per_m2": 1.8, "values_are": "means over the cells", "cells_without_a_result": 0, "barrier_standard_error_eV": 0.08, "barrier_standard_error_is": "from the 0.14 eV by which such a contact's cells usually scatter", "chemical_potentials_against_the_elements_eV": {"In": -0.39, "As": -0.39, "Ni": -0.4, "Si": -0.79}, "cells": [{"contact_face": "(001)", "contact_strains_percent": [4.6, -2.3], "area_angstrom2": 111.9, "formula": "As54In49Ni107Si48", "electron_barrier_eV": -0.29, "hole_barrier_eV": 0.54, "interface_energy_J_per_m2": 1.3, "k_mesh": [4, 2, 1], "largest_force_eV_per_angstrom": 0.093, "relaxation_settled": true, "thickest_mixed_layer_angstrom": 0.0, "contact_atoms": 155, "contact_atoms_over_3.6_angstrom_from_the_semiconductors": 108, "structure_from_the_learned_potential": {"lattice_angstrom": [[4.319, 4.319, 0.0], [-12.957, 12.957, 0.0], [3.659, -5.504, 40.556]], "species": ["Si", "Si", "Si", "Si", "Si", "Si", "Ni", "Ni", "Ni", "Ni", "Ni", "Ni", "Ni", "Ni", "Ni", "Ni", "Ni", "Ni", "Si", "Si", "Si", "Si", "Si", "Si", "Ni", "Ni", "Ni", "Ni", "Ni", "Ni", "Ni", "Ni", "Ni", "Ni", "Ni", "Ni", "As", "As", "As", "As", "As", "In", "As", "In", "In", "In", "In", "In", "In", "As", "As", "As", "As", "As", "As", "In", "In", "In", "In", "In", "In", "As", "As", "As", "As", "As", "As", "In", "In", "In", "In", "In", "In", "As", "As", "As", "As", "As", "As", "In", "In", "In", "In", "In", "In", "As", "As", "As", "As", "As", "As", "In", "In", "In", "In", "In", "In", "As", "As", "As", "As", "As", "As", "In", "In", "In", "In", "In", "In", "As", "As", "As", "As", "As", "As", "In", "In", "In", "In", "In", "In", "As", "As", "As", "As", "As", "As", "In", "In", "In", "In", "In", "In", "As", "As", "As", "As", "As", "As", "Ni", "Ni", "Ni", "Ni", "Ni", "Ni", "Ni", "Ni", "Ni", "Ni", "Ni", "Si", "Si", "Si", "Si", "Si", "Si", "Ni", "Ni", "Ni", "Ni", "Ni", "Ni", "Ni", "Ni", "Ni", "Ni", "Ni", "Ni", "Si", "Si", "Si", "Si", "Si", "Si", "Ni", "Ni", "Ni", "Ni", "Ni", "Ni", "Ni", "Ni", "Ni", "Ni", "Ni", "Ni", "Si", "Si", "Si", "Si", "Si", "Si", "Ni", "Ni", "Ni", "Ni", "Ni", "Ni", "Ni", "Ni", "Ni", "Ni", "Ni", "Ni", "Si", "Si", "Si", "Si", "Si", "Si", "Ni", "Ni", "Ni", "Ni", "Ni", "Ni", "Ni", "Ni", "Ni", "Ni", "Ni", "Ni", "Si", "Si", "Si", "Si", "Si", "Si", "Ni", "Ni", "Ni", "Ni", "Ni", "Ni", "Ni", "Ni", "Ni", "Ni", "Ni", "Ni", "Si", "Si", "Si", "Si", "Si", "Si", "Ni", "Ni", "Ni", "Ni", "Ni", "Ni", "Ni", "Ni", "Ni", "Ni", "Ni", "Ni"], "cartesian_positions_angstrom": [[3.529, 5.115, -16.816], [-2.899, 11.603, -16.783], [-3.657, 6.579, -16.777], [-10.125, 13.064, -16.743], [-6.511, 12.426, -16.724], [-0.096, 5.77, -16.769], [-0.377, 3.477, -16.485], [-3.947, 4.306, -16.455], [-3.223, 9.344, -16.423], [-9.691, 15.748, -16.449], [-6.775, 10.129, -16.412], [-10.404, 10.75, -16.407], [1.63, 4.797, -15.648], [-5.542, 6.294, -15.582], [-12.062, 12.875, -15.568], [-4.787, 11.551, -15.555], [-8.424, 12.191, -15.526], [-1.976, 5.77, -15.47], [1.316, 2.493, -15.246], [-1.546, 8.303, -15.164], [-2.258, 3.49, -15.125], [-8.029, 14.874, -15.09], [-8.673, 9.902, -15.061], [-5.077, 9.349, -14.975], [-3.624, 7.623, -14.663], [-7.03, 8.288, -14.656], [-0.767, 1.704, -14.597], [0.175, 6.701, -14.642], [-6.404, 13.331, -14.499], [-10.047, 13.945, -14.482], [-0.27, 4.159, -14.105], [-4.004, 4.93, -14.075], [-6.732, 10.852, -14.049], [-3.112, 10.16, -14.028], [-10.39, 11.457, -14.035], [3.155, 3.464, -14.041], [1.633, 5.267, -13.336], [-5.221, 6.762, -13.269], [-12.129, 12.971, -13.242], [-4.627, 11.851, -13.217], [-8.386, 12.482, -13.189], [-2.013, 5.24, -12.504], [-0.056, 2.576, -12.473], [-0.768, 7.827, -12.287], [-10.378, 15.117, -11.803], [-10.61, 10.661, -11.643], [-6.699, 10.717, -11.511], [-2.733, 10.756, -11.318], [2.262, 6.258, -10.83], [-10.698, 12.945, -10.09], [-2.233, 8.524, -10.036], [-6.473, 12.923, -9.971], [-2.254, 4.379, -9.915], [-6.619, 8.636, -9.919], [2.233, 3.953, -9.737], [-8.653, 12.994, -8.444], [-0.138, 8.698, -8.41], [-0.041, 4.289, -8.37], [-12.786, 12.94, -8.401], [-4.398, 8.606, -8.436], [-4.407, 12.998, -8.32], [-8.64, 10.853, -6.873], [-8.608, 15.107, -6.873], [-4.331, 6.495, -6.87], [-4.322, 10.775, -6.903], [-0.004, 2.13, -6.868], [-0.009, 6.5, -6.914], [-2.16, 10.797, -5.344], [-6.478, 10.797, -5.344], [2.16, 6.478, -5.344], [-2.16, 6.478, -5.344], [-10.797, 10.797, -5.344], [2.16, 2.16, -5.344], [-6.478, 8.638, -3.818], [-6.478, 12.957, -3.818], [-2.16, 4.319, -3.818], [-2.16, 8.638, -3.818], [-10.797, 12.957, -3.818], [2.16, 4.319, -3.818], [0.0, 8.638, -2.29], [-4.319, 8.638, -2.29], [-8.638, 17.276, -2.29], [0.0, 4.319, -2.29], [-4.319, 12.957, -2.29], [-8.638, 12.957, -2.29], [-4.319, 6.478, -0.764], [-4.319, 10.797, -0.764], [0.0, 2.16, -0.764], [0.0, 6.478, -0.764], [-8.638, 10.797, -0.764], [-8.638, 15.116, -0.764], [2.16, 6.478, 0.764], [-2.16, 6.478, 0.764], [-10.797, 10.797, 0.764], [2.16, 2.16, 0.764], [-2.16, 10.797, 0.764], [-6.478, 10.797, 0.764], [-2.16, 4.319, 2.29], [-2.16, 8.638, 2.29], [-10.797, 12.957, 2.29], [2.16, 4.319, 2.29], [-6.478, 8.638, 2.29], [-6.478, 12.957, 2.29], [-8.638, 17.276, 3.818], [0.0, 4.319, 3.818], [-4.319, 12.957, 3.818], [-8.638, 12.957, 3.818], [0.0, 8.638, 3.818], [-4.319, 8.638, 3.818], [0.0, 2.16, 5.344], [0.0, 6.478, 5.344], [-8.638, 10.797, 5.344], [-8.638, 15.116, 5.344], [-4.319, 6.478, 5.344], [-4.319, 10.797, 5.344], [-10.806, 10.777, 6.886], [2.163, 2.219, 6.884], [-2.168, 10.779, 6.854], [-6.493, 10.715, 6.892], [2.195, 6.592, 6.859], [-2.167, 6.47, 6.778], [-2.115, 8.569, 8.333], [-2.063, 4.447, 8.413], [-6.615, 12.889, 8.399], [-10.86, 12.986, 8.392], [2.22, 4.444, 8.401], [-6.593, 8.53, 8.483], [-4.296, 8.194, 9.745], [0.057, 8.177, 9.838], [0.186, 5.167, 9.944], [-4.553, 12.659, 10.018], [-8.8, 12.912, 10.022], [0.015, 0.38, 10.015], [-4.642, 6.051, 11.456], [-7.172, 15.127, 11.358], [2.155, 2.699, 11.34], [-7.906, 10.604, 11.394], [-1.44, 3.351, 11.393], [-4.056, 10.255, 11.452], [0.808, 6.798, 11.964], [0.135, 1.826, 12.146], [-9.184, 14.231, 12.231], [-2.972, 7.642, 12.298], [-5.498, 13.684, 12.28], [-8.896, 16.691, 12.563], [-2.907, 4.937, 12.615], [0.356, 4.384, 12.665], [-5.958, 11.236, 12.614], [-9.532, 11.811, 12.701], [-2.206, 10.42, 12.917], [-1.113, 6.196, 13.012], [2.412, 5.242, 13.188], [-11.192, 13.311, 13.239], [-7.529, 12.78, 13.278], [-3.929, 12.032, 13.391], [-4.665, 7.214, 13.665], [-0.783, 8.355, 13.572], [-4.384, 9.468, 13.635], [-7.939, 10.02, 13.71], [2.051, 2.665, 13.683], [-7.264, 15.061, 13.707], [-1.566, 3.158, 13.726], [0.71, 6.286, 14.47], [0.027, 1.196, 14.533], [-6.421, 8.151, 14.598], [-9.284, 13.58, 14.592], [-2.662, 6.774, 14.601], [-5.663, 12.864, 14.622], [-6.045, 10.395, 14.856], [-9.006, 15.899, 14.88], [-3.235, 4.275, 14.868], [-9.681, 10.863, 14.909], [0.331, 3.488, 14.895], [-2.49, 9.109, 14.864], [-7.71, 11.804, 15.611], [-3.948, 11.026, 15.593], [-11.306, 12.459, 15.588], [-1.173, 5.085, 15.595], [2.309, 4.496, 15.551], [-4.877, 5.911, 15.516], [-8.081, 9.28, 16.167], [-4.409, 8.45, 16.056], [-7.307, 14.27, 16.14], [-1.64, 2.651, 16.188], [-10.957, 14.942, 16.126], [-0.814, 7.701, 16.153], [-9.348, 13.387, 16.852], [-5.731, 12.597, 16.864], [-0.018, 1.067, 16.812], [-2.859, 6.862, 16.85], [0.701, 6.021, 16.778], [-6.452, 7.61, 16.836], [-9.644, 11.09, 17.183], [-6.008, 10.278, 17.142], [-8.94, 16.043, 17.171], [-3.171, 4.563, 17.146], [0.411, 3.75, 17.171], [-2.427, 9.56, 17.133], [-7.661, 12.417, 18.055], [-4.043, 11.626, 18.046], [-11.279, 13.088, 18.045], [-1.188, 5.873, 18.044], [2.395, 5.115, 18.035], [-4.779, 6.616, 18.016], [-7.938, 10.112, 18.366], [-4.328, 9.317, 18.35], [-7.24, 15.094, 18.371], [-1.492, 3.598, 18.381], [2.107, 2.829, 18.376], [-0.745, 8.632, 18.376], [-9.269, 14.207, 19.075], [-5.632, 13.495, 19.05], [0.076, 1.95, 19.043], [-2.756, 7.717, 19.062], [0.825, 6.987, 19.007], [-6.361, 8.457, 19.049], [-9.634, 11.692, 19.642], [-6.0, 10.965, 19.624], [-8.91, 16.714, 19.649], [-3.123, 5.198, 19.64], [0.448, 4.48, 19.647], [-2.39, 10.239, 19.627], [-7.602, 12.571, 20.31], [-3.977, 11.863, 20.313], [-11.214, 13.306, 20.318], [-1.107, 6.121, 20.316], [2.468, 5.394, 20.297], [-4.692, 6.817, 20.314], [-8.018, 9.847, 20.624], [-4.397, 9.119, 20.638], [-7.324, 14.866, 20.64], [-1.551, 3.366, 20.657], [2.03, 2.645, 20.649], [-0.805, 8.415, 20.659], [-9.301, 13.515, 21.525], [-5.69, 12.808, 21.494], [0.058, 1.307, 21.521], [-2.786, 7.075, 21.542], [0.803, 6.382, 21.514], [-6.383, 7.755, 21.52], [-9.733, 10.78, 21.825], [-6.096, 10.055, 21.835], [-9.008, 15.814, 21.853], [-3.211, 4.349, 21.888], [0.351, 3.59, 21.878], [-2.488, 9.376, 21.874], [-7.699, 11.654, 22.491], [-4.088, 10.975, 22.536], [-11.309, 12.411, 22.54], [-1.188, 5.258, 22.55], [2.366, 4.515, 22.514], [-4.794, 5.969, 22.572], [-8.048, 9.14, 23.056], [-4.453, 8.479, 23.124], [-7.396, 14.196, 23.132], [-1.575, 2.74, 23.18], [-10.927, 14.929, 23.108], [-0.81, 7.788, 23.147]]}, "structure_relaxed_in_r2scan": {"lattice_angstrom": [[4.319, 4.319, 0.0], [-12.957, 12.957, 0.0], [3.66, -5.515, 40.546]], "species": ["Si", "Si", "Si", "Si", "Si", "Si", "Ni", "Ni", "Ni", "Ni", "Ni", "Ni", "Ni", "Ni", "Ni", "Ni", "Ni", "Ni", "Si", "Si", "Si", "Si", "Si", "Si", "Ni", "Ni", "Ni", "Ni", "Ni", "Ni", "Ni", "Ni", "Ni", "Ni", "Ni", "Ni", "As", "As", "As", "As", "As", "In", "As", "In", "In", "In", "In", "In", "In", "As", "As", "As", "As", "As", "As", "In", "In", "In", "In", "In", "In", "As", "As", "As", "As", "As", "As", "In", "In", "In", "In", "In", "In", "As", "As", "As", "As", "As", "As", "In", "In", "In", "In", "In", "In", "As", "As", "As", "As", "As", "As", "In", "In", "In", "In", "In", "In", "As", "As", "As", "As", "As", "As", "In", "In", "In", "In", "In", "In", "As", "As", "As", "As", "As", "As", "In", "In", "In", "In", "In", "In", "As", "As", "As", "As", "As", "As", "In", "In", "In", "In", "In", "In", "As", "As", "As", "As", "As", "As", "Ni", "Ni", "Ni", "Ni", "Ni", "Ni", "Ni", "Ni", "Ni", "Ni", "Ni", "Si", "Si", "Si", "Si", "Si", "Si", "Ni", "Ni", "Ni", "Ni", "Ni", "Ni", "Ni", "Ni", "Ni", "Ni", "Ni", "Ni", "Si", "Si", "Si", "Si", "Si", "Si", "Ni", "Ni", "Ni", "Ni", "Ni", "Ni", "Ni", "Ni", "Ni", "Ni", "Ni", "Ni", "Si", "Si", "Si", "Si", "Si", "Si", "Ni", "Ni", "Ni", "Ni", "Ni", "Ni", "Ni", "Ni", "Ni", "Ni", "Ni", "Ni", "Si", "Si", "Si", "Si", "Si", "Si", "Ni", "Ni", "Ni", "Ni", "Ni", "Ni", "Ni", "Ni", "Ni", "Ni", "Ni", "Ni", "Si", "Si", "Si", "Si", "Si", "Si", "Ni", "Ni", "Ni", "Ni", "Ni", "Ni", "Ni", "Ni", "Ni", "Ni", "Ni", "Ni", "Si", "Si", "Si", "Si", "Si", "Si", "Ni", "Ni", "Ni", "Ni", "Ni", "Ni", "Ni", "Ni", "Ni", "Ni", "Ni", "Ni"], "cartesian_positions_angstrom": [[3.518, 5.083, -16.832], [-2.903, 11.613, -16.774], [-3.664, 6.598, -16.789], [-10.129, 13.028, -16.763], [-6.516, 12.398, -16.738], [-0.108, 5.74, -16.796], [-0.362, 3.478, -16.487], [-3.966, 4.347, -16.462], [-3.214, 9.348, -16.424], [-9.695, 15.751, -16.456], [-6.778, 10.117, -16.416], [-10.413, 10.746, -16.417], [1.619, 4.793, -15.649], [-5.536, 6.323, -15.582], [-12.057, 12.9, -15.573], [-4.787, 11.544, -15.549], [-8.418, 12.199, -15.532], [-1.985, 5.768, -15.504], [1.326, 2.493, -15.232], [-1.537, 8.349, -15.139], [-2.274, 3.493, -15.18], [-8.017, 14.902, -15.085], [-8.67, 9.9, -15.077], [-5.074, 9.338, -14.978], [-3.601, 7.61, -14.676], [-7.016, 8.273, -14.652], [-0.78, 1.709, -14.62], [0.156, 6.712, -14.705], [-6.39, 13.314, -14.536], [-10.009, 13.931, -14.509], [-0.316, 4.153, -14.106], [-3.965, 4.942, -14.061], [-6.752, 10.822, -14.046], [-3.111, 10.135, -14.013], [-10.362, 11.444, -14.048], [3.164, 3.462, -14.056], [1.595, 5.265, -13.353], [-5.206, 6.753, -13.258], [-12.095, 12.901, -13.232], [-4.623, 11.913, -13.222], [-8.359, 12.498, -13.175], [-1.979, 5.27, -12.462], [-0.09, 2.597, -12.459], [-0.717, 7.826, -12.274], [-10.423, 15.118, -11.865], [-10.612, 10.682, -11.659], [-6.652, 10.692, -11.527], [-2.747, 10.714, -11.337], [2.233, 6.274, -10.822], [-10.694, 12.959, -10.088], [-2.245, 8.495, -10.013], [-6.468, 12.918, -9.985], [-2.26, 4.378, -9.875], [-6.598, 8.607, -9.926], [2.22, 3.956, -9.743], [-8.641, 12.994, -8.449], [-0.155, 8.704, -8.4], [-0.035, 4.286, -8.352], [-12.789, 12.95, -8.418], [-4.395, 8.615, -8.431], [-4.392, 12.998, -8.345], [-8.639, 10.85, -6.868], [-8.608, 15.117, -6.87], [-4.333, 6.504, -6.853], [-4.328, 10.786, -6.891], [-0.003, 2.123, -6.851], [-0.007, 6.502, -6.891], [-2.16, 10.797, -5.344], [-6.478, 10.797, -5.344], [2.16, 6.478, -5.344], [-2.16, 6.478, -5.344], [-10.797, 10.797, -5.344], [2.16, 2.16, -5.344], [-6.478, 8.638, -3.818], [-6.478, 12.957, -3.818], [-2.16, 4.319, -3.818], [-2.16, 8.638, -3.818], [-10.797, 12.957, -3.818], [2.16, 4.319, -3.818], [0.0, 8.638, -2.29], [-4.319, 8.638, -2.29], [-8.638, 17.276, -2.29], [0.0, 4.319, -2.29], [-4.319, 12.957, -2.29], [-8.638, 12.957, -2.29], [-4.319, 6.478, -0.764], [-4.319, 10.797, -0.764], [0.0, 2.16, -0.764], [0.0, 6.478, -0.764], [-8.638, 10.797, -0.764], [-8.638, 15.116, -0.764], [2.16, 6.478, 0.764], [-2.16, 6.478, 0.764], [-10.797, 10.797, 0.764], [2.16, 2.16, 0.764], [-2.16, 10.797, 0.764], [-6.478, 10.797, 0.764], [-2.16, 4.319, 2.29], [-2.16, 8.638, 2.29], [-10.797, 12.957, 2.29], [2.16, 4.319, 2.29], [-6.478, 8.638, 2.29], [-6.478, 12.957, 2.29], [-8.638, 17.276, 3.818], [0.0, 4.319, 3.818], [-4.319, 12.957, 3.818], [-8.638, 12.957, 3.818], [0.0, 8.638, 3.818], [-4.319, 8.638, 3.818], [0.0, 2.16, 5.344], [0.0, 6.478, 5.344], [-8.638, 10.797, 5.344], [-8.638, 15.116, 5.344], [-4.319, 6.478, 5.344], [-4.319, 10.797, 5.344], [-10.804, 10.78, 6.89], [2.162, 2.218, 6.896], [-2.164, 10.783, 6.872], [-6.488, 10.734, 6.896], [2.197, 6.583, 6.879], [-2.168, 6.482, 6.795], [-2.098, 8.577, 8.35], [-2.025, 4.46, 8.412], [-6.616, 12.902, 8.404], [-10.856, 12.983, 8.395], [2.229, 4.441, 8.42], [-6.574, 8.552, 8.484], [-4.282, 8.223, 9.787], [0.101, 8.195, 9.848], [0.194, 5.145, 10.005], [-4.529, 12.7, 10.013], [-8.795, 12.926, 10.055], [0.028, 0.362, 10.07], [-4.611, 6.048, 11.47], [-7.197, 15.169, 11.365], [2.159, 2.655, 11.346], [-7.939, 10.625, 11.38], [-1.421, 3.335, 11.393], [-4.023, 10.314, 11.439], [0.809, 6.805, 11.966], [0.128, 1.808, 12.181], [-9.192, 14.187, 12.251], [-2.953, 7.687, 12.308], [-5.528, 13.641, 12.266], [-8.864, 16.669, 12.593], [-2.899, 4.95, 12.678], [0.346, 4.391, 12.711], [-5.971, 11.186, 12.614], [-9.535, 11.772, 12.757], [-2.2, 10.384, 12.93], [-1.097, 6.219, 13.007], [2.417, 5.229, 13.199], [-11.183, 13.311, 13.255], [-7.532, 12.745, 13.281], [-3.955, 12.016, 13.385], [-4.669, 7.223, 13.65], [-0.784, 8.374, 13.599], [-4.388, 9.471, 13.628], [-7.96, 9.995, 13.716], [2.056, 2.678, 13.697], [-7.277, 15.016, 13.734], [-1.578, 3.149, 13.747], [0.709, 6.281, 14.482], [0.023, 1.184, 14.548], [-6.433, 8.145, 14.592], [-9.289, 13.56, 14.609], [-2.661, 6.796, 14.593], [-5.68, 12.848, 14.626], [-6.06, 10.376, 14.855], [-9.01, 15.859, 14.905], [-3.25, 4.252, 14.895], [-9.694, 10.826, 14.928], [0.32, 3.463, 14.911], [-2.506, 9.121, 14.879], [-7.718, 11.777, 15.609], [-3.958, 11.02, 15.577], [-11.311, 12.446, 15.582], [-1.182, 5.087, 15.571], [2.297, 4.496, 15.547], [-4.87, 5.921, 15.504], [-8.1, 9.258, 16.206], [-4.411, 8.442, 16.079], [-7.31, 14.257, 16.182], [-1.636, 2.653, 16.227], [-10.965, 14.939, 16.152], [-0.823, 7.703, 16.184], [-9.352, 13.347, 16.837], [-5.742, 12.529, 16.845], [-0.023, 1.036, 16.805], [-2.87, 6.832, 16.833], [0.693, 6.0, 16.763], [-6.456, 7.572, 16.818], [-9.647, 11.085, 17.196], [-6.007, 10.234, 17.14], [-8.948, 16.044, 17.183], [-3.178, 4.565, 17.159], [0.41, 3.752, 17.18], [-2.426, 9.551, 17.141], [-7.654, 12.426, 18.052], [-4.037, 11.61, 18.041], [-11.271, 13.097, 18.038], [-1.184, 5.888, 18.037], [2.398, 5.127, 18.037], [-4.776, 6.614, 18.019], [-7.921, 10.149, 18.375], [-4.322, 9.331, 18.36], [-7.234, 15.13, 18.384], [-1.486, 3.637, 18.395], [2.113, 2.867, 18.392], [-0.74, 8.653, 18.39], [-9.267, 14.218, 19.041], [-5.612, 13.501, 18.997], [0.082, 1.956, 19.013], [-2.753, 7.721, 19.03], [0.836, 6.994, 18.975], [-6.358, 8.454, 19.018], [-9.624, 11.697, 19.679], [-5.996, 10.967, 19.648], [-8.897, 16.719, 19.686], [-3.111, 5.205, 19.674], [0.457, 4.491, 19.679], [-2.382, 10.236, 19.658], [-7.594, 12.601, 20.293], [-3.971, 11.888, 20.292], [-11.202, 13.341, 20.296], [-1.1, 6.153, 20.301], [2.478, 5.422, 20.286], [-4.687, 6.852, 20.298], [-8.01, 9.846, 20.619], [-4.395, 9.128, 20.635], [-7.317, 14.864, 20.636], [-1.541, 3.372, 20.657], [2.035, 2.653, 20.651], [-0.796, 8.422, 20.661], [-9.301, 13.516, 21.517], [-5.69, 12.807, 21.476], [0.06, 1.311, 21.508], [-2.789, 7.073, 21.527], [0.801, 6.378, 21.505], [-6.388, 7.757, 21.505], [-9.736, 10.742, 21.831], [-6.105, 10.025, 21.844], [-9.014, 15.78, 21.862], [-3.212, 4.317, 21.9], [0.35, 3.569, 21.888], [-2.498, 9.338, 21.884], [-7.706, 11.66, 22.454], [-4.094, 10.97, 22.486], [-11.315, 12.406, 22.483], [-1.184, 5.257, 22.523], [2.366, 4.52, 22.487], [-4.796, 5.961, 22.525], [-8.055, 9.131, 23.072], [-4.46, 8.468, 23.131], [-7.397, 14.195, 23.158], [-1.578, 2.747, 23.174], [-10.928, 14.931, 23.129], [-0.82, 7.777, 23.148]]}}, {"contact_face": "(001)", "contact_strains_percent": [6.1, -3.6], "area_angstrom2": 111.9, "formula": "As50In43Ni108Si48", "electron_barrier_eV": -0.37, "hole_barrier_eV": 0.62, "interface_energy_J_per_m2": 1.3, "rough_electron_barriers_at_the_semiconductors_upper_and_lower_faces_from_the_field_in_its_middle_eV": [-0.26, -0.48], "k_mesh": [4, 2, 1], "largest_force_eV_per_angstrom": 0.047, "relaxation_settled": true, "thickest_mixed_layer_angstrom": 0.0, "contact_atoms": 156, "contact_atoms_over_3.6_angstrom_from_the_semiconductors": 108, "structure_from_the_learned_potential": {"lattice_angstrom": [[8.638, 0.0, 0.0], [0.0, 12.957, 0.0], [3.05, 5.669, 37.981]], "species": ["Si", "Si", "Si", "Si", "Si", "Si", "Ni", "Ni", "Ni", "Ni", "Ni", "Ni", "Ni", "Ni", "Ni", "Ni", "Ni", "Ni", "Si", "Si", "Si", "Si", "Si", "Si", "Ni", "Ni", "Ni", "Ni", "Ni", "Ni", "Ni", "Ni", "Ni", "Ni", "Ni", "Ni", "As", "As", "As", "As", "As", "As", "As", "As", "In", "In", "In", "In", "In", "In", "As", "As", "As", "As", "As", "As", "In", "In", "In", "In", "In", "In", "As", "As", "As", "As", "As", "As", "In", "In", "In", "In", "In", "In", "As", "As", "As", "As", "As", "As", "In", "In", "In", "In", "In", "In", "As", "As", "As", "As", "As", "As", "In", "In", "In", "In", "In", "In", "As", "As", "As", "As", "As", "As", "In", "In", "In", "In", "In", "In", "As", "As", "As", "As", "As", "As", "In", "In", "In", "In", "In", "In", "In", "As", "As", "As", "As", "As", "As", "Ni", "Ni", "Ni", "Ni", "Ni", "Ni", "Ni", "Ni", "Ni", "Ni", "Ni", "Ni", "Si", "Si", "Si", "Si", "Si", "Si", "Ni", "Ni", "Ni", "Ni", "Ni", "Ni", "Ni", "Ni", "Ni", "Ni", "Ni", "Ni", "Si", "Si", "Si", "Si", "Si", "Si", "Ni", "Ni", "Ni", "Ni", "Ni", "Ni", "Ni", "Ni", "Ni", "Ni", "Ni", "Ni", "Si", "Si", "Si", "Si", "Si", "Si", "Ni", "Ni", "Ni", "Ni", "Ni", "Ni", "Ni", "Ni", "Ni", "Ni", "Ni", "Ni", "Si", "Si", "Si", "Si", "Si", "Si", "Ni", "Ni", "Ni", "Ni", "Ni", "Ni", "Ni", "Ni", "Ni", "Ni", "Ni", "Ni", "Si", "Si", "Si", "Si", "Si", "Si", "Ni", "Ni", "Ni", "Ni", "Ni", "Ni", "Ni", "Ni", "Ni", "Ni", "Ni", "Ni", "Si", "Si", "Si", "Si", "Si", "Si", "Ni", "Ni", "Ni", "Ni", "Ni", "Ni", "Ni", "Ni", "Ni", "Ni", "Ni", "Ni"], "cartesian_positions_angstrom": [[6.248, 3.248, -13.925], [6.48, 9.879, -13.964], [3.502, 5.555, -13.902], [0.681, 7.878, -13.95], [3.676, 12.248, -13.771], [0.685, 1.5, -13.783], [2.474, 10.234, -13.541], [8.095, 6.011, -13.556], [5.2, 7.982, -13.544], [8.207, 12.441, -13.492], [5.037, 1.34, -13.373], [2.221, 3.631, -13.438], [4.533, 3.953, -12.674], [4.828, 10.65, -12.704], [7.516, 8.338, -12.716], [7.397, 1.778, -12.611], [1.839, 6.449, -12.656], [1.953, 13.082, -12.492], [3.343, 8.486, -12.318], [0.828, 11.03, -12.191], [6.3, 6.489, -12.188], [0.609, 4.548, -12.169], [6.316, -0.22, -12.197], [3.23, 2.078, -11.97], [7.009, 4.277, -12.02], [7.276, 10.623, -11.79], [1.076, 8.824, -11.729], [4.118, 6.361, -11.713], [4.171, -0.041, -11.376], [0.92, 2.402, -11.578], [5.343, 2.285, -11.046], [2.97, 10.45, -11.07], [5.341, 8.722, -11.101], [8.39, 6.464, -11.078], [8.467, 12.89, -11.062], [2.71, 4.139, -10.883], [5.197, 4.583, -10.48], [5.381, 11.034, -10.398], [7.536, 8.58, -10.376], [2.047, 6.536, -10.346], [7.498, 1.941, -10.302], [2.076, -0.531, -10.185], [2.165, 8.959, -9.54], [7.634, 5.494, -9.117], [0.805, 3.58, -9.068], [4.643, 8.515, -8.564], [4.305, 0.041, -8.567], [8.525, 12.969, -8.484], [3.681, 4.249, -8.288], [0.044, 8.815, -7.959], [4.324, 2.102, -6.909], [4.304, 6.438, -6.911], [4.344, 10.76, -6.953], [0.074, 2.129, -6.906], [-0.056, 6.457, -6.937], [-0.027, 11.039, -6.759], [6.478, 10.797, -5.344], [6.478, 2.16, -5.344], [6.478, 6.478, -5.344], [2.16, 10.797, -5.344], [2.16, 2.16, -5.344], [2.16, 6.478, -5.344], [6.478, 0.0, -3.818], [6.478, 4.319, -3.818], [6.478, 8.638, -3.818], [2.16, 0.0, -3.818], [2.16, 4.319, -3.818], [2.16, 8.638, -3.818], [0.0, 8.638, -2.29], [0.0, 0.0, -2.29], [0.0, 4.319, -2.29], [4.319, 8.638, -2.29], [4.319, 0.0, -2.29], [4.319, 4.319, -2.29], [0.0, 10.797, -0.764], [0.0, 2.16, -0.764], [0.0, 6.478, -0.764], [4.319, 10.797, -0.764], [4.319, 2.16, -0.764], [4.319, 6.478, -0.764], [2.16, 6.478, 0.764], [2.16, 10.797, 0.764], [2.16, 2.16, 0.764], [6.478, 6.478, 0.764], [6.478, 10.797, 0.764], [6.478, 2.16, 0.764], [2.16, 8.638, 2.29], [2.16, 0.0, 2.29], [2.16, 4.319, 2.29], [6.478, 8.638, 2.29], [6.478, 0.0, 2.29], [6.478, 4.319, 2.29], [4.319, 4.319, 3.818], [4.319, 8.638, 3.818], [4.319, 0.0, 3.818], [0.0, 4.319, 3.818], [0.0, 8.638, 3.818], [0.0, 0.0, 3.818], [4.319, 6.478, 5.344], [4.319, 10.797, 5.344], [4.319, 2.16, 5.344], [0.0, 6.478, 5.344], [0.0, 10.797, 5.344], [0.0, 2.16, 5.344], [6.45, 2.216, 6.884], [6.525, 6.469, 6.937], [6.478, 10.794, 6.88], [2.182, 2.187, 6.802], [2.121, 6.458, 6.818], [2.168, 10.74, 6.861], [2.011, 4.304, 8.308], [2.137, 0.015, 8.296], [2.179, 8.571, 8.376], [6.564, 4.303, 8.533], [6.272, 12.935, 8.499], [6.625, 8.764, 8.658], [4.216, 4.901, 9.601], [8.597, 0.778, 9.611], [4.29, 7.762, 9.796], [0.055, 3.644, 10.091], [3.953, 0.329, 10.157], [0.347, 8.77, 10.288], [6.214, 10.866, 10.559], [3.543, 9.93, 11.598], [1.154, 5.914, 11.65], [6.558, 7.125, 11.704], [3.545, 3.4, 11.748], [0.59, 12.141, 11.78], [6.607, 1.621, 11.905], [7.625, 5.156, 12.306], [1.28, 9.989, 12.402], [4.292, 1.232, 12.46], [1.271, 3.593, 12.487], [4.375, 7.853, 12.466], [7.014, 12.212, 12.61], [8.644, 7.777, 12.792], [2.619, 12.224, 13.15], [5.686, 3.538, 13.196], [5.562, 10.093, 13.026], [3.082, 5.566, 13.123], [8.591, 1.193, 13.35], [5.306, 5.796, 13.467], [2.157, 1.462, 13.453], [7.773, 9.844, 13.509], [2.206, 7.715, 13.527], [4.869, 12.17, 13.606], [7.922, 3.385, 13.673], [3.319, 9.751, 13.955], [6.447, 7.823, 13.98], [0.715, 5.574, 14.034], [3.424, 3.238, 14.081], [0.348, 11.706, 14.097], [6.209, 1.078, 14.154], [0.969, 9.21, 14.811], [6.978, 5.141, 14.851], [4.043, 7.238, 14.851], [1.12, 2.914, 14.925], [3.834, 0.791, 14.918], [6.642, 11.382, 14.923], [8.206, 7.111, 15.202], [2.154, 11.194, 15.27], [5.161, 9.242, 15.212], [2.391, 4.818, 15.292], [5.16, 2.634, 15.352], [7.899, 0.3, 15.378], [7.366, 9.169, 15.936], [7.433, 2.675, 15.871], [4.366, 11.366, 15.869], [1.75, 7.018, 15.891], [4.638, 4.892, 15.779], [1.52, 0.496, 15.802], [6.032, 7.027, 16.421], [5.863, 0.542, 16.67], [3.03, 9.188, 16.438], [0.311, 4.855, 16.51], [3.118, 2.712, 16.644], [0.072, 11.302, 16.594], [6.48, 11.223, 17.162], [6.734, 4.907, 17.106], [3.611, 0.389, 17.109], [0.831, 9.14, 17.124], [3.841, 7.095, 17.131], [0.867, 2.608, 17.118], [5.276, 9.269, 17.516], [5.466, 3.029, 17.522], [2.372, 11.449, 17.525], [8.268, 7.169, 17.501], [2.615, 5.148, 17.503], [8.221, 0.746, 17.546], [7.618, 9.665, 18.388], [7.788, 3.313, 18.372], [4.695, 11.792, 18.399], [1.972, 7.606, 18.368], [4.943, 5.516, 18.36], [1.902, 1.029, 18.369], [6.411, 7.699, 18.716], [6.508, 1.434, 18.778], [3.473, 9.863, 18.746], [0.758, 5.631, 18.73], [3.703, 3.598, 18.774], [0.632, 12.111, 18.783], [7.032, 12.091, 19.305], [7.189, 5.603, 19.404], [4.25, 1.305, 19.226], [1.277, 9.909, 19.367], [4.223, 7.755, 19.428], [1.467, 3.451, 19.286], [5.58, 9.914, 20.046], [5.783, 3.456, 20.038], [2.728, 12.1, 20.072], [8.52, 7.758, 19.995], [2.86, 5.616, 19.986], [8.589, 1.3, 20.088], [7.8, 9.906, 20.619], [8.018, 3.561, 20.613], [4.97, 12.128, 20.614], [2.071, 7.733, 20.649], [5.05, 5.587, 20.676], [2.208, 1.431, 20.555], [6.236, 7.566, 21.006], [6.255, 1.06, 20.963], [3.29, 9.674, 21.023], [0.586, 5.497, 21.014], [3.486, 3.317, 21.005], [0.426, 11.802, 21.001], [6.749, 11.507, 21.84], [6.872, 5.05, 21.904], [3.944, 0.806, 21.809], [0.955, 9.319, 21.864], [3.872, 7.112, 21.897], [1.173, 3.0, 21.83], [5.044, 9.078, 22.283], [5.246, 2.675, 22.236], [2.219, 11.251, 22.242], [8.05, 7.019, 22.276], [2.426, 4.919, 22.244], [8.016, 0.417, 22.224], [7.266, 9.176, 22.826], [7.491, 2.66, 22.766], [4.477, 11.33, 22.831], [1.608, 7.029, 22.908], [4.631, 4.857, 22.966], [1.621, 0.569, 22.711], [5.912, 7.038, 23.469], [5.955, 0.528, 23.43], [2.911, 9.28, 23.638], [0.298, 4.841, 23.472], [3.139, 2.787, 23.587], [0.172, 11.247, 23.558]]}, "structure_relaxed_in_r2scan": {"lattice_angstrom": [[8.638, 0.0, 0.0], [0.0, 12.957, 0.0], [3.047, 5.666, 37.965]], "species": ["Si", "Si", "Si", "Si", "Si", "Si", "Ni", "Ni", "Ni", "Ni", "Ni", "Ni", "Ni", "Ni", "Ni", "Ni", "Ni", "Ni", "Si", "Si", "Si", "Si", "Si", "Si", "Ni", "Ni", "Ni", "Ni", "Ni", "Ni", "Ni", "Ni", "Ni", "Ni", "Ni", "Ni", "As", "As", "As", "As", "As", "As", "As", "As", "In", "In", "In", "In", "In", "In", "As", "As", "As", "As", "As", "As", "In", "In", "In", "In", "In", "In", "As", "As", "As", "As", "As", "As", "In", "In", "In", "In", "In", "In", "As", "As", "As", "As", "As", "As", "In", "In", "In", "In", "In", "In", "As", "As", "As", "As", "As", "As", "In", "In", "In", "In", "In", "In", "As", "As", "As", "As", "As", "As", "In", "In", "In", "In", "In", "In", "As", "As", "As", "As", "As", "As", "In", "In", "In", "In", "In", "In", "In", "As", "As", "As", "As", "As", "As", "Ni", "Ni", "Ni", "Ni", "Ni", "Ni", "Ni", "Ni", "Ni", "Ni", "Ni", "Ni", "Si", "Si", "Si", "Si", "Si", "Si", "Ni", "Ni", "Ni", "Ni", "Ni", "Ni", "Ni", "Ni", "Ni", "Ni", "Ni", "Ni", "Si", "Si", "Si", "Si", "Si", "Si", "Ni", "Ni", "Ni", "Ni", "Ni", "Ni", "Ni", "Ni", "Ni", "Ni", "Ni", "Ni", "Si", "Si", "Si", "Si", "Si", "Si", "Ni", "Ni", "Ni", "Ni", "Ni", "Ni", "Ni", "Ni", "Ni", "Ni", "Ni", "Ni", "Si", "Si", "Si", "Si", "Si", "Si", "Ni", "Ni", "Ni", "Ni", "Ni", "Ni", "Ni", "Ni", "Ni", "Ni", "Ni", "Ni", "Si", "Si", "Si", "Si", "Si", "Si", "Ni", "Ni", "Ni", "Ni", "Ni", "Ni", "Ni", "Ni", "Ni", "Ni", "Ni", "Ni", "Si", "Si", "Si", "Si", "Si", "Si", "Ni", "Ni", "Ni", "Ni", "Ni", "Ni", "Ni", "Ni", "Ni", "Ni", "Ni", "Ni"], "cartesian_positions_angstrom": [[6.255, 3.248, -13.938], [6.463, 9.851, -13.974], [3.494, 5.548, -13.928], [0.667, 7.839, -13.972], [3.661, 12.238, -13.766], [0.666, 1.457, -13.791], [2.459, 10.266, -13.529], [8.092, 5.993, -13.559], [5.206, 7.967, -13.54], [8.189, 12.427, -13.486], [5.042, 1.341, -13.377], [2.222, 3.668, -13.437], [4.536, 3.94, -12.698], [4.812, 10.624, -12.693], [7.528, 8.324, -12.721], [7.386, 1.76, -12.618], [1.834, 6.411, -12.67], [1.935, 13.053, -12.475], [3.363, 8.516, -12.345], [0.796, 11.004, -12.176], [6.301, 6.466, -12.192], [0.593, 4.535, -12.173], [6.294, -0.224, -12.194], [3.219, 2.06, -12.017], [7.008, 4.259, -12.035], [7.243, 10.594, -11.846], [1.111, 8.78, -11.757], [4.108, 6.365, -11.759], [4.16, -0.043, -11.359], [0.914, 2.39, -11.609], [5.321, 2.26, -11.038], [2.94, 10.466, -11.057], [5.331, 8.69, -11.102], [8.376, 6.428, -11.08], [8.422, 12.836, -11.045], [2.734, 4.093, -10.886], [5.185, 4.579, -10.522], [5.408, 11.0, -10.401], [7.512, 8.528, -10.366], [2.031, 6.53, -10.347], [7.503, 1.936, -10.298], [2.052, -0.548, -10.159], [2.169, 8.948, -9.541], [7.636, 5.516, -9.069], [0.8, 3.578, -9.104], [4.649, 8.566, -8.571], [4.304, 0.112, -8.624], [8.485, 12.96, -8.473], [3.696, 4.259, -8.314], [0.043, 8.81, -7.997], [4.32, 2.126, -6.882], [4.306, 6.459, -6.921], [4.35, 10.811, -6.967], [0.074, 2.146, -6.91], [-0.039, 6.481, -6.905], [-0.027, 11.014, -6.75], [6.478, 10.797, -5.344], [6.478, 2.16, -5.344], [6.478, 6.478, -5.344], [2.16, 10.797, -5.344], [2.16, 2.16, -5.344], [2.16, 6.478, -5.344], [6.478, 0.0, -3.818], [6.478, 4.319, -3.818], [6.478, 8.638, -3.818], [2.16, 0.0, -3.818], [2.16, 4.319, -3.818], [2.16, 8.638, -3.818], [0.0, 8.638, -2.29], [0.0, 0.0, -2.29], [0.0, 4.319, -2.29], [4.319, 8.638, -2.29], [4.319, 0.0, -2.29], [4.319, 4.319, -2.29], [0.0, 10.797, -0.764], [0.0, 2.16, -0.764], [0.0, 6.478, -0.764], [4.319, 10.797, -0.764], [4.319, 2.16, -0.764], [4.319, 6.478, -0.764], [2.16, 6.478, 0.764], [2.16, 10.797, 0.764], [2.16, 2.16, 0.764], [6.478, 6.478, 0.764], [6.478, 10.797, 0.764], [6.478, 2.16, 0.764], [2.16, 8.638, 2.29], [2.16, 0.0, 2.29], [2.16, 4.319, 2.29], [6.478, 8.638, 2.29], [6.478, 0.0, 2.29], [6.478, 4.319, 2.29], [4.319, 4.319, 3.818], [4.319, 8.638, 3.818], [4.319, 0.0, 3.818], [0.0, 4.319, 3.818], [0.0, 8.638, 3.818], [0.0, 0.0, 3.818], [4.319, 6.478, 5.344], [4.319, 10.797, 5.344], [4.319, 2.16, 5.344], [0.0, 6.478, 5.344], [0.0, 10.797, 5.344], [0.0, 2.16, 5.344], [6.458, 2.208, 6.877], [6.522, 6.467, 6.953], [6.477, 10.804, 6.893], [2.186, 2.18, 6.825], [2.122, 6.448, 6.845], [2.17, 10.744, 6.877], [2.017, 4.296, 8.326], [2.141, 0.006, 8.315], [2.169, 8.575, 8.39], [6.574, 4.288, 8.509], [6.283, 12.972, 8.455], [6.623, 8.785, 8.669], [4.244, 4.891, 9.608], [8.59, 0.784, 9.624], [4.269, 7.732, 9.821], [0.053, 3.654, 10.115], [3.991, 0.296, 10.175], [0.334, 8.806, 10.32], [6.166, 10.853, 10.591], [3.575, 9.911, 11.612], [1.157, 5.894, 11.688], [6.583, 7.099, 11.699], [3.569, 3.362, 11.747], [0.646, 12.152, 11.794], [6.635, 1.575, 11.933], [7.589, 5.099, 12.296], [1.27, 9.968, 12.421], [4.295, 1.204, 12.482], [1.297, 3.577, 12.496], [4.362, 7.832, 12.476], [7.035, 12.175, 12.589], [8.63, 7.757, 12.83], [2.637, 12.194, 13.244], [5.689, 3.498, 13.212], [5.563, 10.085, 13.096], [3.04, 5.576, 13.19], [8.61, 1.163, 13.387], [5.291, 5.774, 13.42], [2.168, 1.438, 13.486], [7.765, 9.819, 13.558], [2.204, 7.744, 13.512], [4.893, 12.177, 13.626], [7.932, 3.361, 13.679], [3.313, 9.759, 13.985], [6.413, 7.796, 13.999], [0.665, 5.535, 14.048], [3.422, 3.233, 14.084], [0.354, 11.68, 14.122], [6.231, 1.061, 14.187], [0.973, 9.204, 14.832], [6.947, 5.142, 14.837], [4.037, 7.239, 14.849], [1.118, 2.9, 14.934], [3.856, 0.799, 14.937], [6.656, 11.409, 14.931], [8.169, 7.088, 15.215], [2.138, 11.172, 15.328], [5.135, 9.219, 15.253], [2.362, 4.794, 15.3], [5.153, 2.63, 15.364], [7.925, 0.302, 15.409], [7.356, 9.175, 15.926], [7.429, 2.671, 15.872], [4.373, 11.369, 15.865], [1.73, 7.004, 15.858], [4.612, 4.898, 15.774], [1.546, 0.482, 15.81], [6.009, 7.033, 16.467], [5.875, 0.555, 16.719], [3.014, 9.193, 16.516], [0.289, 4.843, 16.538], [3.117, 2.716, 16.678], [0.078, 11.321, 16.677], [6.471, 11.211, 17.148], [6.707, 4.891, 17.075], [3.623, 0.396, 17.108], [0.801, 9.116, 17.114], [3.806, 7.058, 17.104], [0.861, 2.593, 17.109], [5.275, 9.281, 17.539], [5.463, 3.041, 17.53], [2.394, 11.478, 17.557], [8.255, 7.169, 17.505], [2.593, 5.147, 17.507], [8.233, 0.762, 17.571], [7.618, 9.664, 18.392], [7.79, 3.326, 18.363], [4.713, 11.804, 18.401], [1.968, 7.602, 18.355], [4.936, 5.517, 18.346], [1.924, 1.043, 18.374], [6.428, 7.73, 18.736], [6.525, 1.456, 18.791], [3.502, 9.906, 18.777], [0.765, 5.658, 18.745], [3.708, 3.614, 18.784], [0.669, 12.153, 18.812], [7.053, 12.106, 19.261], [7.189, 5.604, 19.361], [4.27, 1.33, 19.203], [1.286, 9.919, 19.322], [4.223, 7.754, 19.386], [1.47, 3.459, 19.249], [5.592, 9.926, 20.099], [5.778, 3.466, 20.068], [2.755, 12.105, 20.129], [8.527, 7.761, 20.033], [2.856, 5.612, 20.022], [8.609, 1.315, 20.122], [7.826, 9.941, 20.596], [8.013, 3.571, 20.596], [5.008, 12.184, 20.582], [2.094, 7.754, 20.619], [5.056, 5.617, 20.648], [2.228, 1.449, 20.542], [6.234, 7.562, 21.006], [6.276, 1.092, 20.971], [3.296, 9.663, 21.022], [0.577, 5.488, 21.014], [3.484, 3.324, 21.014], [0.436, 11.806, 20.997], [6.753, 11.524, 21.816], [6.853, 5.052, 21.895], [3.959, 0.831, 21.794], [0.955, 9.309, 21.837], [3.873, 7.126, 21.886], [1.156, 3.001, 21.814], [5.034, 9.067, 22.292], [5.229, 2.682, 22.25], [2.194, 11.215, 22.252], [8.027, 6.994, 22.281], [2.392, 4.884, 22.258], [8.019, 0.409, 22.228], [7.269, 9.18, 22.77], [7.474, 2.655, 22.735], [4.46, 11.344, 22.748], [1.596, 7.021, 22.858], [4.605, 4.87, 22.925], [1.629, 0.561, 22.644], [5.905, 7.049, 23.498], [5.956, 0.534, 23.432], [2.919, 9.25, 23.625], [0.276, 4.826, 23.48], [3.13, 2.765, 23.588], [0.162, 11.235, 23.551]]}}, {"contact_face": "(001)", "contact_strains_percent": [6.7, -4.2], "area_angstrom2": 111.9, "formula": "As54In49Ni103Si48", "electron_barrier_eV": -0.27, "hole_barrier_eV": 0.51, "interface_energy_J_per_m2": 1.49, "k_mesh": [4, 2, 1], "largest_force_eV_per_angstrom": 0.088, "relaxation_settled": true, "thickest_mixed_layer_angstrom": 0.0, "contact_atoms": 151, "contact_atoms_over_3.6_angstrom_from_the_semiconductors": 104, "structure_from_the_learned_potential": {"lattice_angstrom": [[4.319, 8.638, 0.0], [-8.638, 8.638, 0.0], [-0.271, -2.2, 40.116]], "species": ["Ni", "Ni", "Ni", "Ni", "Ni", "Ni", "Si", "Si", "Si", "Si", "Si", "Si", "Ni", "Ni", "Ni", "Ni", "Ni", "Ni", "Ni", "Ni", "Ni", "Ni", "Ni", "Si", "Ni", "Si", "Si", "Si", "Si", "Si", "Ni", "Ni", "Ni", "Ni", "Ni", "Ni", "Ni", "As", "As", "As", "As", "As", "As", "In", "In", "In", "In", "In", "In", "As", "As", "As", "As", "As", "As", "In", "In", "In", "In", "In", "In", "As", "As", "As", "As", "As", "As", "In", "In", "In", "In", "In", "In", "As", "As", "As", "As", "As", "As", "In", "In", "In", "In", "In", "In", "As", "As", "As", "As", "As", "As", "In", "In", "In", "In", "In", "In", "As", "As", "As", "As", "As", "As", "In", "In", "In", "In", "In", "In", "As", "As", "As", "As", "As", "As", "In", "In", "In", "In", "In", "In", "As", "As", "As", "As", "As", "As", "In", "In", "In", "In", "In", "In", "In", "As", "As", "As", "As", "As", "As", "Ni", "Ni", "Ni", "Ni", "Ni", "Ni", "Ni", "Ni", "Ni", "Ni", "Ni", "Ni", "Si", "Si", "Si", "Si", "Si", "Si", "Ni", "Ni", "Ni", "Ni", "Ni", "Ni", "Ni", "Ni", "Ni", "Ni", "Ni", "Ni", "Si", "Si", "Si", "Si", "Si", "Si", "Ni", "Ni", "Ni", "Ni", "Ni", "Ni", "Ni", "Ni", "Ni", "Ni", "Ni", "Ni", "Si", "Si", "Si", "Si", "Si", "Si", "Ni", "Ni", "Ni", "Ni", "Ni", "Ni", "Ni", "Ni", "Ni", "Ni", "Ni", "Ni", "Si", "Si", "Si", "Si", "Si", "Si", "Ni", "Ni", "Ni", "Ni", "Ni", "Ni", "Ni", "Ni", "Ni", "Ni", "Ni", "Ni", "Si", "Si", "Si", "Si", "Si", "Si", "Ni", "Ni", "Ni", "Ni", "Ni", "Ni", "Ni", "Ni", "Ni", "Ni", "Ni", "Ni", "Si", "Si", "Si", "Si", "Si", "Si", "Ni", "Ni", "Ni", "Ni", "Ni", "Ni"], "cartesian_positions_angstrom": [[0.991, 9.321, -17.0], [-4.821, 6.383, -16.949], [-4.102, 16.487, -16.965], [-2.684, 10.721, -16.939], [-6.257, 12.171, -16.884], [-1.224, 4.974, -16.916], [-0.474, 10.986, -16.193], [0.993, 5.3, -16.122], [-2.656, 6.642, -16.112], [-6.219, 8.095, -16.092], [-1.138, 1.07, -16.114], [-4.068, 12.375, -16.052], [0.048, 3.054, -15.918], [2.064, 7.306, -15.943], [-3.016, 14.47, -15.884], [-3.665, 4.397, -15.84], [-1.692, 8.709, -15.826], [-5.224, 10.205, -15.692], [-4.18, 7.99, -15.011], [-7.752, 9.356, -15.0], [-5.621, 13.689, -14.947], [-0.702, 6.485, -14.926], [-2.007, 12.278, -14.955], [0.386, 8.519, -14.965], [1.43, 10.88, -14.88], [-5.318, 5.766, -14.78], [-4.636, 15.809, -14.792], [-3.16, 10.096, -14.684], [-1.586, 4.187, -14.617], [-6.742, 11.464, -14.47], [2.616, 8.862, -14.061], [0.583, 4.627, -13.987], [-0.969, 10.294, -13.966], [-3.149, 5.878, -13.928], [-6.897, 7.113, -13.755], [-4.513, 11.742, -13.717], [-0.416, 2.357, -13.637], [0.034, 12.382, -13.441], [-4.341, 14.052, -12.96], [-4.531, 7.481, -12.814], [-8.327, 8.892, -12.771], [0.003, 6.577, -12.706], [0.577, 9.134, -12.667], [-2.693, 10.784, -11.863], [-6.022, 10.873, -11.658], [-1.663, 2.174, -11.445], [-2.307, 6.443, -11.375], [2.39, 6.401, -11.292], [-6.511, 6.504, -11.197], [-2.224, 8.744, -10.047], [-2.198, 12.8, -10.038], [-2.226, 4.27, -9.901], [-6.529, 12.831, -9.888], [-6.452, 8.791, -9.881], [2.278, 8.651, -9.849], [-0.022, 8.672, -8.504], [-4.328, 12.917, -8.415], [-0.087, 12.893, -8.397], [-4.28, 8.64, -8.386], [-0.054, 4.345, -8.368], [-8.575, 8.665, -8.293], [-0.004, 2.199, -6.835], [-0.008, 6.534, -6.911], [-0.01, 10.759, -6.877], [-4.324, 6.449, -6.905], [-4.309, 10.787, -6.859], [-4.3, 15.081, -6.882], [-6.478, 6.478, -5.344], [-6.478, 10.797, -5.344], [2.16, 6.478, -5.344], [-2.16, 2.16, -5.344], [-2.16, 6.478, -5.344], [-2.16, 10.797, -5.344], [-6.478, 8.638, -3.818], [-6.478, 12.957, -3.818], [2.16, 8.638, -3.818], [-2.16, 4.319, -3.818], [-2.16, 8.638, -3.818], [-2.16, 12.957, -3.818], [0.0, 12.957, -2.29], [-4.319, 8.638, -2.29], [-4.319, 12.957, -2.29], [-4.319, 17.276, -2.29], [0.0, 4.319, -2.29], [0.0, 8.638, -2.29], [-4.319, 6.478, -0.764], [-4.319, 10.797, -0.764], [-4.319, 15.116, -0.764], [0.0, 2.16, -0.764], [0.0, 6.478, -0.764], [0.0, 10.797, -0.764], [-2.16, 2.16, 0.764], [-2.16, 6.478, 0.764], [-2.16, 10.797, 0.764], [-2.16, 15.116, 0.764], [-6.478, 10.797, 0.764], [2.16, 6.478, 0.764], [-2.16, 4.319, 2.29], [-2.16, 8.638, 2.29], [-2.16, 12.957, 2.29], [-6.478, 8.638, 2.29], [-6.478, 12.957, 2.29], [2.16, 8.638, 2.29], [-4.319, 17.276, 3.818], [0.0, 4.319, 3.818], [0.0, 8.638, 3.818], [0.0, 12.957, 3.818], [-4.319, 8.638, 3.818], [-4.319, 12.957, 3.818], [0.0, 2.16, 5.344], [0.0, 6.478, 5.344], [0.0, 10.797, 5.344], [-4.319, 6.478, 5.344], [-4.319, 10.797, 5.344], [-4.319, 15.116, 5.344], [-2.152, 15.152, 6.827], [-6.511, 10.727, 6.839], [2.124, 6.492, 6.873], [2.158, 10.831, 6.928], [-2.132, 6.512, 6.884], [-2.123, 10.865, 6.835], [2.106, 4.255, 8.326], [-2.236, 8.739, 8.36], [1.799, 8.636, 8.443], [-1.843, 4.366, 8.462], [-1.878, 13.068, 8.452], [-6.71, 8.539, 8.518], [-4.236, 12.254, 9.433], [-4.434, 9.447, 9.684], [-0.352, 8.937, 10.206], [0.261, 3.955, 10.223], [-3.66, 4.817, 10.268], [-6.513, 6.515, 10.45], [3.293, 8.08, 10.483], [0.156, 6.402, 11.537], [-2.122, 2.09, 11.598], [-3.584, 7.531, 11.579], [-4.87, 13.679, 11.629], [-7.091, 9.393, 11.662], [-1.454, 11.836, 11.646], [0.104, 2.467, 12.381], [-4.856, 9.539, 12.396], [-1.366, 8.058, 12.454], [2.325, 6.729, 12.499], [-3.528, 3.758, 12.568], [-2.696, 13.866, 12.607], [-0.063, 10.143, 12.75], [1.431, 4.492, 12.818], [-3.657, 11.676, 12.841], [-5.809, 7.364, 12.89], [-2.253, 5.86, 12.879], [3.631, 8.83, 12.929], [-5.9, 11.371, 13.464], [-2.333, 9.913, 13.522], [-0.862, 4.193, 13.592], [1.34, 8.503, 13.618], [-4.492, 5.598, 13.636], [-3.706, 15.706, 13.681], [0.116, 6.439, 13.858], [-2.014, 2.13, 13.915], [-3.485, 7.882, 13.896], [-4.898, 13.666, 13.927], [-1.307, 12.199, 13.94], [-7.032, 9.349, 13.968], [-4.303, 10.176, 14.762], [0.806, 2.996, 14.78], [-0.663, 8.744, 14.772], [2.967, 7.325, 14.859], [-2.816, 4.404, 14.859], [-2.082, 14.525, 14.905], [0.316, 10.996, 15.017], [-1.828, 6.708, 15.031], [1.764, 5.285, 15.019], [-3.278, 12.465, 15.041], [-5.411, 8.145, 15.099], [-0.367, 0.978, 15.109], [-4.023, 6.365, 15.882], [-1.908, 10.682, 15.826], [-5.488, 12.132, 15.831], [-7.633, 7.829, 15.928], [-0.428, 4.935, 15.853], [1.714, 9.267, 15.874], [-0.796, 12.843, 16.298], [-2.972, 8.534, 16.266], [-6.557, 9.982, 16.323], [-4.387, 14.296, 16.291], [-1.5, 2.776, 16.297], [0.648, 7.101, 16.244], [-2.917, 4.518, 17.136], [-0.757, 8.843, 17.066], [-4.348, 10.288, 17.067], [-2.2, 14.592, 17.165], [0.692, 3.09, 17.094], [2.838, 7.404, 17.131], [0.371, 10.879, 17.341], [-1.776, 6.562, 17.325], [-5.383, 7.993, 17.374], [-3.219, 12.325, 17.342], [-0.348, 0.802, 17.384], [1.829, 5.132, 17.32], [-4.527, 5.754, 18.283], [-2.366, 10.077, 18.23], [-5.956, 11.52, 18.247], [-3.822, 15.823, 18.296], [-0.922, 4.313, 18.263], [1.214, 8.632, 18.261], [-1.232, 12.115, 18.498], [-3.381, 7.802, 18.484], [-6.987, 9.233, 18.519], [-4.83, 13.56, 18.485], [-1.96, 2.042, 18.499], [0.214, 6.365, 18.458], [-3.35, 3.777, 19.319], [-1.193, 8.104, 19.273], [-4.771, 9.548, 19.296], [-2.628, 13.858, 19.336], [0.258, 2.34, 19.319], [2.396, 6.666, 19.318], [-0.105, 10.255, 19.75], [-2.269, 5.94, 19.73], [-5.857, 7.387, 19.775], [-3.706, 11.7, 19.738], [3.492, 8.818, 19.755], [1.328, 4.501, 19.71], [-4.463, 5.632, 20.573], [-2.336, 9.949, 20.529], [-5.903, 11.408, 20.545], [-3.73, 15.722, 20.584], [-0.857, 4.208, 20.568], [1.296, 8.515, 20.573], [-1.283, 12.225, 20.788], [-3.468, 7.906, 20.791], [-7.006, 9.365, 20.819], [-4.885, 13.678, 20.774], [-2.0, 2.162, 20.796], [0.116, 6.466, 20.762], [-2.837, 4.408, 21.713], [-0.725, 8.702, 21.661], [-4.312, 10.166, 21.728], [-2.125, 14.469, 21.726], [0.754, 2.974, 21.713], [2.921, 7.282, 21.715], [0.331, 10.993, 21.957], [-1.864, 6.671, 21.949], [-5.42, 8.137, 22.03], [-3.28, 12.436, 21.93], [-0.379, 0.924, 21.927], [1.752, 5.239, 21.882], [-4.09, 6.388, 22.772], [-1.895, 10.68, 22.728], [-5.498, 12.142, 22.756], [-7.619, 7.814, 22.762], [-0.459, 4.969, 22.798], [1.743, 9.269, 22.77]]}, "structure_relaxed_in_r2scan": {"lattice_angstrom": [[4.319, 8.638, 0.0], [-8.638, 8.638, 0.0], [-0.28, -2.197, 40.114]], "species": ["Ni", "Ni", "Ni", "Ni", "Ni", "Ni", "Si", "Si", "Si", "Si", "Si", "Si", "Ni", "Ni", "Ni", "Ni", "Ni", "Ni", "Ni", "Ni", "Ni", "Ni", "Ni", "Si", "Ni", "Si", "Si", "Si", "Si", "Si", "Ni", "Ni", "Ni", "Ni", "Ni", "Ni", "Ni", "As", "As", "As", "As", "As", "As", "In", "In", "In", "In", "In", "In", "As", "As", "As", "As", "As", "As", "In", "In", "In", "In", "In", "In", "As", "As", "As", "As", "As", "As", "In", "In", "In", "In", "In", "In", "As", "As", "As", "As", "As", "As", "In", "In", "In", "In", "In", "In", "As", "As", "As", "As", "As", "As", "In", "In", "In", "In", "In", "In", "As", "As", "As", "As", "As", "As", "In", "In", "In", "In", "In", "In", "As", "As", "As", "As", "As", "As", "In", "In", "In", "In", "In", "In", "As", "As", "As", "As", "As", "As", "In", "In", "In", "In", "In", "In", "In", "As", "As", "As", "As", "As", "As", "Ni", "Ni", "Ni", "Ni", "Ni", "Ni", "Ni", "Ni", "Ni", "Ni", "Ni", "Ni", "Si", "Si", "Si", "Si", "Si", "Si", "Ni", "Ni", "Ni", "Ni", "Ni", "Ni", "Ni", "Ni", "Ni", "Ni", "Ni", "Ni", "Si", "Si", "Si", "Si", "Si", "Si", "Ni", "Ni", "Ni", "Ni", "Ni", "Ni", "Ni", "Ni", "Ni", "Ni", "Ni", "Ni", "Si", "Si", "Si", "Si", "Si", "Si", "Ni", "Ni", "Ni", "Ni", "Ni", "Ni", "Ni", "Ni", "Ni", "Ni", "Ni", "Ni", "Si", "Si", "Si", "Si", "Si", "Si", "Ni", "Ni", "Ni", "Ni", "Ni", "Ni", "Ni", "Ni", "Ni", "Ni", "Ni", "Ni", "Si", "Si", "Si", "Si", "Si", "Si", "Ni", "Ni", "Ni", "Ni", "Ni", "Ni", "Ni", "Ni", "Ni", "Ni", "Ni", "Ni", "Si", "Si", "Si", "Si", "Si", "Si", "Ni", "Ni", "Ni", "Ni", "Ni", "Ni"], "cartesian_positions_angstrom": [[0.992, 9.306, -16.959], [-4.853, 6.37, -16.916], [-4.118, 16.482, -16.927], [-2.7, 10.712, -16.891], [-6.253, 12.171, -16.865], [-1.251, 4.962, -16.896], [-0.465, 11.016, -16.207], [0.98, 5.306, -16.13], [-2.675, 6.656, -16.133], [-6.222, 8.1, -16.08], [-1.138, 1.115, -16.097], [-4.074, 12.394, -16.065], [0.079, 3.065, -15.923], [2.076, 7.275, -15.952], [-3.037, 14.452, -15.872], [-3.651, 4.394, -15.824], [-1.698, 8.697, -15.843], [-5.226, 10.208, -15.707], [-4.18, 7.995, -15.008], [-7.744, 9.366, -15.008], [-5.621, 13.685, -14.946], [-0.728, 6.461, -14.946], [-2.037, 12.263, -14.954], [0.366, 8.456, -14.954], [1.379, 10.866, -14.829], [-5.336, 5.726, -14.757], [-4.637, 15.802, -14.76], [-3.193, 10.06, -14.665], [-1.592, 4.157, -14.635], [-6.747, 11.429, -14.447], [2.578, 8.853, -14.083], [0.592, 4.614, -14.014], [-1.0, 10.287, -14.02], [-3.134, 5.9, -13.962], [-6.836, 7.161, -13.79], [-4.519, 11.748, -13.721], [-0.436, 2.354, -13.645], [-0.005, 12.4, -13.404], [-4.314, 14.044, -12.958], [-4.481, 7.525, -12.786], [-8.378, 8.879, -12.779], [0.017, 6.551, -12.732], [0.576, 9.185, -12.682], [-2.672, 10.789, -11.894], [-6.048, 10.883, -11.675], [-1.673, 2.193, -11.459], [-2.278, 6.45, -11.398], [2.382, 6.428, -11.332], [-6.499, 6.51, -11.239], [-2.208, 8.752, -10.052], [-2.177, 12.814, -10.046], [-2.216, 4.285, -9.895], [-6.519, 12.857, -9.893], [-6.461, 8.785, -9.89], [2.28, 8.659, -9.85], [-0.015, 8.676, -8.502], [-4.318, 12.92, -8.429], [-0.073, 12.901, -8.396], [-4.278, 8.642, -8.4], [-0.042, 4.348, -8.373], [-8.574, 8.658, -8.295], [-0.004, 2.2, -6.831], [-0.006, 6.535, -6.898], [-0.009, 10.765, -6.866], [-4.324, 6.458, -6.893], [-4.31, 10.792, -6.856], [-4.299, 15.078, -6.869], [-6.478, 6.478, -5.344], [-6.478, 10.797, -5.344], [2.16, 6.478, -5.344], [-2.16, 2.16, -5.344], [-2.16, 6.478, -5.344], [-2.16, 10.797, -5.344], [-6.478, 8.638, -3.818], [-6.478, 12.957, -3.818], [2.16, 8.638, -3.818], [-2.16, 4.319, -3.818], [-2.16, 8.638, -3.818], [-2.16, 12.957, -3.818], [0.0, 12.957, -2.29], [-4.319, 8.638, -2.29], [-4.319, 12.957, -2.29], [-4.319, 17.276, -2.29], [0.0, 4.319, -2.29], [0.0, 8.638, -2.29], [-4.319, 6.478, -0.764], [-4.319, 10.797, -0.764], [-4.319, 15.116, -0.764], [0.0, 2.16, -0.764], [0.0, 6.478, -0.764], [0.0, 10.797, -0.764], [-2.16, 2.16, 0.764], [-2.16, 6.478, 0.764], [-2.16, 10.797, 0.764], [-2.16, 15.116, 0.764], [-6.478, 10.797, 0.764], [2.16, 6.478, 0.764], [-2.16, 4.319, 2.29], [-2.16, 8.638, 2.29], [-2.16, 12.957, 2.29], [-6.478, 8.638, 2.29], [-6.478, 12.957, 2.29], [2.16, 8.638, 2.29], [-4.319, 17.276, 3.818], [0.0, 4.319, 3.818], [0.0, 8.638, 3.818], [0.0, 12.957, 3.818], [-4.319, 8.638, 3.818], [-4.319, 12.957, 3.818], [0.0, 2.16, 5.344], [0.0, 6.478, 5.344], [0.0, 10.797, 5.344], [-4.319, 6.478, 5.344], [-4.319, 10.797, 5.344], [-4.319, 15.116, 5.344], [-2.152, 15.138, 6.833], [-6.512, 10.743, 6.859], [2.124, 6.493, 6.882], [2.156, 10.834, 6.939], [-2.131, 6.517, 6.893], [-2.122, 10.862, 6.854], [2.103, 4.276, 8.343], [-2.242, 8.731, 8.382], [1.793, 8.642, 8.45], [-1.847, 4.376, 8.459], [-1.863, 13.063, 8.451], [-6.754, 8.523, 8.507], [-4.225, 12.247, 9.432], [-4.462, 9.464, 9.688], [-0.341, 8.942, 10.236], [0.236, 3.964, 10.249], [-3.681, 4.834, 10.265], [-6.49, 6.548, 10.473], [3.311, 8.066, 10.487], [0.189, 6.412, 11.525], [-2.119, 2.067, 11.597], [-3.569, 7.536, 11.559], [-4.872, 13.674, 11.617], [-7.054, 9.41, 11.675], [-1.426, 11.808, 11.63], [0.102, 2.487, 12.386], [-4.8, 9.544, 12.41], [-1.371, 8.074, 12.456], [2.338, 6.753, 12.498], [-3.532, 3.774, 12.555], [-2.678, 13.878, 12.602], [-0.042, 10.14, 12.768], [1.468, 4.492, 12.82], [-3.626, 11.685, 12.873], [-5.818, 7.375, 12.922], [-2.246, 5.863, 12.885], [3.659, 8.835, 12.934], [-5.888, 11.365, 13.446], [-2.344, 9.888, 13.534], [-0.869, 4.181, 13.59], [1.34, 8.486, 13.621], [-4.502, 5.583, 13.634], [-3.712, 15.694, 13.668], [0.108, 6.417, 13.854], [-2.017, 2.127, 13.923], [-3.494, 7.856, 13.903], [-4.882, 13.66, 13.925], [-1.3, 12.169, 13.941], [-7.0, 9.366, 13.99], [-4.327, 10.158, 14.77], [0.821, 3.003, 14.783], [-0.658, 8.734, 14.782], [2.978, 7.329, 14.866], [-2.821, 4.399, 14.853], [-2.087, 14.511, 14.905], [0.325, 11.013, 15.05], [-1.828, 6.715, 15.042], [1.775, 5.303, 15.023], [-3.268, 12.474, 15.06], [-5.401, 8.14, 15.127], [-0.357, 1.002, 15.115], [-4.034, 6.347, 15.871], [-1.928, 10.661, 15.805], [-5.492, 12.124, 15.8], [-7.639, 7.824, 15.901], [-0.44, 4.924, 15.83], [1.703, 9.258, 15.852], [-0.823, 12.822, 16.328], [-2.991, 8.516, 16.306], [-6.571, 9.975, 16.358], [-4.398, 14.288, 16.321], [-1.518, 2.765, 16.318], [0.639, 7.086, 16.267], [-2.908, 4.538, 17.114], [-0.748, 8.856, 17.059], [-4.33, 10.305, 17.057], [-2.19, 14.61, 17.15], [0.704, 3.114, 17.083], [2.853, 7.427, 17.124], [0.353, 10.872, 17.361], [-1.778, 6.566, 17.333], [-5.393, 7.997, 17.39], [-3.236, 12.321, 17.356], [-0.35, 0.809, 17.386], [1.826, 5.139, 17.323], [-4.525, 5.739, 18.268], [-2.348, 10.072, 18.226], [-5.932, 11.523, 18.229], [-3.805, 15.822, 18.283], [-0.917, 4.305, 18.245], [1.224, 8.619, 18.25], [-1.25, 12.09, 18.528], [-3.399, 7.762, 18.516], [-7.001, 9.209, 18.549], [-4.84, 13.54, 18.513], [-1.973, 2.011, 18.519], [0.202, 6.332, 18.485], [-3.336, 3.784, 19.288], [-1.182, 8.107, 19.251], [-4.755, 9.556, 19.267], [-2.617, 13.866, 19.314], [0.275, 2.355, 19.288], [2.407, 6.672, 19.303], [-0.087, 10.256, 19.788], [-2.27, 5.952, 19.765], [-5.843, 7.397, 19.816], [-3.692, 11.703, 19.784], [3.511, 8.829, 19.782], [1.34, 4.51, 19.745], [-4.488, 5.592, 20.546], [-2.346, 9.914, 20.514], [-5.922, 11.378, 20.519], [-3.742, 15.696, 20.564], [-0.878, 4.176, 20.54], [1.284, 8.476, 20.552], [-1.284, 12.212, 20.804], [-3.47, 7.904, 20.817], [-7.013, 9.363, 20.836], [-4.87, 13.679, 20.788], [-2.013, 2.158, 20.806], [0.112, 6.452, 20.779], [-2.851, 4.42, 21.704], [-0.728, 8.702, 21.659], [-4.335, 10.158, 21.72], [-2.135, 14.477, 21.735], [0.741, 2.988, 21.712], [2.931, 7.313, 21.729], [0.332, 11.022, 21.986], [-1.856, 6.698, 21.97], [-5.426, 8.152, 22.052], [-3.269, 12.464, 21.96], [-0.39, 0.955, 21.942], [1.779, 5.29, 21.896], [-4.114, 6.376, 22.745], [-1.917, 10.664, 22.701], [-5.504, 12.132, 22.715], [-7.64, 7.816, 22.742], [-0.467, 4.957, 22.769], [1.702, 9.26, 22.752]]}}], "notes_on_the_results": {"notes": ["in cells 1, 2 and 3 the two interfaces together are rich in the semiconductor's anions, as the search could choose among a face's endings and add atoms; a real contact with fewer to draw on could have another barrier", "at electron barriers under 0.11 eV the Fermi level is inside r²SCAN's own conduction band, whose electrons may hold the barrier up", "the search could add or remove atoms at the chemical potentials given, as if from a reservoir, and the interface energy includes what that gained; had the two crystals been their only source, with pure elements left over, the same cells would give 1.80 J/m², or less if those elements reacted in turn"]}, "run_times": ["structure search with the learned potential PET-MAD, 3 runs (249 to 258 atoms): 1,273 to 1,809 s each on 16 vCPUs (AMD EPYC, Intel Xeon).", "r²SCAN relaxation in our DFT code, 3 runs (249 to 258 atoms): 362 to 520 s each on 60 vCPUs (AMD EPYC, Intel Xeon).", "r²SCAN single point in our DFT code (258 atoms): 1,886 s on 60 vCPUs (Intel Xeon).", "r²SCAN single point in our DFT code, 2 runs (249 to 254 atoms): 399 to 472 s each on 60 vCPUs (AMD EPYC)."]}